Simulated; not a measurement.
{"formula": "FeAsS", "space_group": "P2_1/c", "property": "point defect", "of": {"defect": "S vacancy"}, "method": {"name": "DD-RSH-CAM supercell at one k-point, with the atoms held where r²SCAN left them after a search in PBEsol, and corrected for its size", "program": "VASP 6.6.1, with our DFT code for the band gap and the permittivities, and pydefect 0.10.1 for the correction", "known_error": "Seven anion vacancies' levels were 0.2 eV from measured ones on average."}, "notes": ["Charges from +2 to −2 were calculated, in a supercell of 72 atoms whose images lie 10.7 Å apart. There, at one mean-value k-point, away from Γ, VASP relaxed 16 defect structures with PBEsol, and then, with r²SCAN, the best at each charge that the defect held. A relaxation stops, often at its first step in the second functional, once it is predicted to gain under 4 meV more in the first or 8 meV in the second, and that gain is counted. One that runs out of steps may have up to 50 meV left. The size correction (after Kumagai and Oba) uses a static permittivity of 29 to 33 by axis.", "VASP then ran DD-RSH-CAM on four of the defect's structures and on the perfect cell, with the atoms held. Those are the states that were stable in r²SCAN or might become so, and the hybrid hasn't tested any other charge. The valence-band top is the perfect cell's highest level, moved by r²SCAN's step from its k-point to the true top, and the gap of 0.7 eV is DD-RSH-CAM's by our DFT code. DD-RSH-CAM's share of exact exchange falls from 100% at short range to 5% at long range, which is the inverse of the crystal's electronic permittivity, and is half way between at 0.3 Å. Where a band edge is made of d levels whose shell isn't full, DD-RSH-CAM's gap can be far too wide: by 1 to 3 eV in the monoxides from MnO to NiO (Liu et al., 2020, J. Phys.: Condens. Matter 32, 015502). In our tests it is 0.7 eV too wide in TiO₂, whose shell is empty, and in LiCoO₂, whose cobalt has no moment, it is 6.5 eV where HSE06 gives 4.2."], "caution": "Some of these results are doubtful; see the notes after them.", "structure": {"cell": {"a": 5.697, "b": 5.643, "c": 5.714, "beta": 111.72}, "sites": [["Fe", "4e", 0.2126, 0.0087, 0.2038], ["As", "4e", 0.3527, 0.6304, 0.1288], ["S", "4e", 0.1523, 0.1304, 0.8225]], "relaxed_in": "r²SCAN", "starting_structure": "a measured one from the Crystallography Open Database"}, "values": {"stable_charges": null, "transition_levels": null}, "ground_state": {"method": "r²SCAN", "program": "our DFT code", "energy_above_hull_meV_per_atom": 5, "magnetic_order": "none"}, "notes_on_the_results": {"notes": ["Its levels in DD-RSH-CAM aren't settled, since not every run finished soundly.", "Counting from the valence-band top, the study from r²SCAN's energies, in HSE06's gap of 1.3 eV, has (+1/0) at 0.60 eV; (0/−1) at 0.75 eV; (−1/−2) at 1.19 eV. That puts (+1/0) 0.68 eV, (0/−1) 0.53 eV and (−1/−2) 0.10 eV below HSE06's conduction-band bottom.", "These further numbers aren't settled. DD-RSH-CAM has only a state at a charge of −2, and so no level.", "The remaining notes are on the crystal's structure and ground state.", "At its size, the gap in r²SCAN is typically 20 to 40% too narrow, by our tests, and can be under half the real one."]}, "run_times": {"this_property": ["Our DFT code, r²SCAN DFPT permittivity and Born charges with their ground state (12 atoms, 150 k-points, further k-points of its own for the field's response): 33 s on 16 vCPUs (AMD EPYC).", "Our DFT code, RPA@r²SCAN dielectric matrix at one q-point with its ground state (12 atoms, 4 k-points, 712 empty bands, 150 eV screening cutoff): 17 s on 16 vCPUs (AMD EPYC).", "Our DFT code, DD-RSH-CAM single point, 2 runs (12 atoms, 96 k-points): 2.7 to 3.1 min each on 16 vCPUs (AMD EPYC).", "Our DFT code, DD-RSH-CAM's screened stand-in single point with band energies (12 atoms, 96 k-points, bands at 7 k-points): 4.7 min on 16 vCPUs (AMD EPYC).", "Our DFT code, r²SCAN single point (12 atoms, 48 k-points): 8 s on 4 vCPUs (AMD EPYC).", "Our DFT code, HSE06 single point with band energies (12 atoms, 96 k-points, bands at 7 k-points): 3.3 min on 16 vCPUs (AMD EPYC).", "Our DFT code, HSE06 single point (12 atoms, 96 k-points): 1.8 min on 16 vCPUs (AMD EPYC).", "Our DFT code, r²SCAN single point with band energies (12 atoms, 5×5×5 k-mesh, bands at 4 k-points): 16 s on 4 vCPUs (AMD EPYC).", "Our DFT code, r²SCAN DFPT Γ-point phonons, permittivity and Born charges with their ground state (12 atoms, 150 k-points, further k-points of its own for the field's response): 57 s on 16 vCPUs (AMD EPYC).", "pydefect, finite-size charge corrections, 16 runs: 2 to 4 s each on 4 vCPUs, summing to 44 s.", "Its runs, timed or not, include those on the perfect crystal, and the semilocal search for the defect's structures."]}}